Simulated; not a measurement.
{"formula": "Y2AgO4", "space_group": "I4/mmm", "property": "electric field gradients and quadrupole couplings", "method": {"name": "r²SCAN", "program": "our DFT code", "known_error": "In our tests on 74 crystals, 83 quadrupole couplings of various elements lay typically 10% from the measured ones, and within 25% four times in five, though small ones can be far off."}, "notes": ["The gradients are for atoms at rest. Vzz is the tensor's principal value of largest size. A coupling is the size of eQVzz/h, for the isotope's tabulated quadrupole moment Q (Stone, IAEA, INDC(NDS)-0833, 2021). A site's number counts its element's sites in the structure's order."], "caution": "Some of these results are doubtful; see the notes after them.", "structure": {"cell": {"a": 4.021, "c": 11.5}, "sites": [["Y", "4e", 0, 0, 0.345], ["Ag", "2a", 0, 0, 0], ["O", "4c", 0, 0.5, 0], ["O", "4d", 0, 0.5, 0.25]], "relaxed_in": "r²SCAN", "starting_structure": "a guess, made by putting other elements into a known structure and scaling its cell"}, "values": {"sites": {"Y": {"Vzz_1e21_V_per_m2": 5.78, "asymmetry": 0.0}, "Ag": {"Vzz_1e21_V_per_m2": 16.1, "asymmetry": 0.0}, "O1": {"Vzz_1e21_V_per_m2": 12.6, "asymmetry": 0.17, "Vzz_axis": "at right angles to c (towards a neighbouring Ag)", "isotope": "17O", "quadrupole_coupling_size_MHz": 7.83, "highest_NQR_line_MHz": 2.33}, "O2": {"Vzz_1e21_V_per_m2": -0.75, "asymmetry": 0.0, "Vzz_axis": "along c", "isotope": "17O", "quadrupole_coupling_size_MHz": 0.467, "highest_NQR_line_MHz": 0.14}}}, "ground_state": {"method": "r²SCAN", "program": "our DFT code", "energy_above_hull_meV_per_atom": 121, "magnetic_order": "none"}, "repeats": [{"of": "a calculation of field gradients", "report": ["Electric field gradients at O, by VASP in r²SCAN, for the crystal at rest. Vzz is the tensor's principal value of largest size, in 10²¹ V/m², and η its asymmetry. C_Q is the size of eQVzz/h, for ¹⁷O, which has spin 5/2 and Q = −25.6 mb. Every atom is held where it was in our DFT code's calculation of the field gradients.", "O1: Vzz = +12.9 at right angles to c (towards a neighbouring Ag) and η = 0.17, so ¹⁷O has C_Q = 8.00 MHz and its highest NQR line at 2.38 MHz.", "O2: Vzz = −0.76 along c and η = 0, so ¹⁷O has C_Q = 0.468 MHz and its highest NQR line at 0.140 MHz.", "Of these sites O1 counts, since its gradient is the largest.", "Vzz at other sites: Y +5.53, Ag +16.4.", "In our tests in r²SCAN, gradients of over 10²¹ V/m² differed between the two codes by 2.5% in the median, and by 14% or more at one site in ten.", "The number of sites follows from the structure, which the repeat holds, so it isn't checked."]}], "notes_on_the_results": {"notes": ["By Löwdin's projections, O1's p orbital along the axis of Vzz holds 1.49 electrons, and the two across it 1.78 each on average; O2's p orbital along the axis of Vzz holds 1.69 electrons, and the two across it 1.66 each on average. These counts move charge from anions to cations, so they compare only between sites with like neighbours, and to about 0.03 electron. In our tests such counts followed large changes of a gradient, but not always those of about 10%.", "At Y and Ag, a coarser mesh of k-points may change the gradient by up to a quarter, or by 0.04 × 10²¹ V/m² where it is small.", "The remaining notes are on the crystal's structure and ground state.", "By the formula's charges, there are holes on its Ag or its anions, which r²SCAN may spread too far. So the real crystal may have moments or a gap, as most other salts with such holes do in our calculations."]}, "run_times": {"this_property": ["Our DFT code, r²SCAN single point with electric field gradients (7 atoms, 4,000 k-points): 8 s on 16 vCPUs (AMD EPYC).", "Our DFT code, r²SCAN single point with electric field gradients (7 atoms, 2,048 k-points): 14 s on 4 vCPUs (AMD EPYC).", "Our DFT code, r²SCAN single point (7 atoms, 864 k-points): 14 s on 4 vCPUs (AMD EPYC).", "Together these used 4.0 vCPU-minutes."]}}